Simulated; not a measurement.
{"formula": "Cu3Al", "space_group": "Pm-3m", "property": "surface energy and work function", "of": {"face": "(1 1 0)", "termination": "half a plane of Cu, with CuAl at 1.29 Å beneath it as cut"}, "method": {"name": "r²SCAN on a slab", "program": "dft", "known_error": "In our r²SCAN tests, work functions were 0.2 eV too low on average and up to 0.7 (37 faces of 16 crystals), and five elements' mean surface energies within 21% of measurement; compounds' are untested."}, "notes": ["The surface stress is rough: in our test on one face of a metal, it went from 0.8 to 1.9 N/m with the mesh and the thickness.", "The cut leaves half of one plane on each side, and a face that ends in a whole plane can have very different values.", "The cut breaks 32.0 Cu–Al (2.57 Å) and 32.0 Cu–Cu (2.57 Å) bonds per nm², for the two new faces together.", "The slab is bare and stoichiometric. A learned potential (PET-OMat) chose its cut and starting positions, from which r²SCAN relaxed it. A reconstruction may have been missed, and no other thickness was tried."], "structure": {"cell": {"a": 3.642}, "sites": [["Cu", "3c", 0, 0.5, 0.5], ["Al", "1a", 0, 0, 0]], "relaxed_in": "r²SCAN", "starting_structure": "an ordered model of a disordered alloy, made by putting other elements into a structure from the Materials Project or the Crystallography Open Database and relaxing it with the learned potential PET-OMat", "slab": {"atoms": 48, "thickness_A": 15.4, "surface_cell": {"a": 5.15, "b": 7.28, "gamma": 90.0}}}, "values": {"surface_energy_J_per_m2": 1.73, "work_function_eV": 4.57, "tensile_surface_stress_averaged_over_directions_N_per_m": 2.0, "outer_atoms_move_out_from_slab_middle_A": {"Cu": -0.23}}, "ground_state": {"method": "r²SCAN", "program": "dft", "energy_above_hull_meV_per_atom": 11, "magnetic_order": "none"}, "notes_on_the_results": {"notes": ["Another cut of this face gives 1.81 J/m², as the mean of its two sides.", "Another cut of this face gives 1.82 J/m².", "The remaining notes are on the crystal's structure and ground state.", "The crystal lies 11 meV per atom above another structure of this formula, one from the Materials Project in space group Pmmn."]}, "run_times": {"this_property": ["The learned potential PET-OMat, first guess at the structure, which DFT may not use (4 atoms): 5 s on 4 vCPUs (AMD EPYC).", "The learned potential PET-OMat, screening and relaxations of candidate slabs, 3 runs (at most 112 atoms): from 25 s (1 face) to 79 s (8 faces) on 16 vCPUs, summing to 2.4 min.", "r²SCAN relaxation in a fixed cell, 2 runs (cell with vacuum): 14 s (16 atoms, 100 k-points, 4 steps) and 26 s (28 atoms, 49 k-points, 5 steps) on 4 vCPUs.", "r²SCAN relaxation in a fixed cell, 3 runs (cell with vacuum): from 38 s (24 atoms, 70 k-points, 4 steps) to 65 s (48 atoms, 35 k-points, 5 steps) on 16 vCPUs (AMD EPYC), summing to 2.4 min.", "r²SCAN single point, 6 runs: from 12 s (4 atoms, 4,050 k-points) to 37 s (8 atoms, 2,288 k-points) on 4 vCPUs, summing to 2.5 min.", "r²SCAN single point, 3 runs (cell with vacuum): from 35 s (24 atoms, 165 k-points) to 79 s (48 atoms, 88 k-points) on 16 vCPUs, summing to 3.2 min.", "Together these used 2.3 vCPU-hours.", "These runs were for 5 cuts of its faces together."]}}